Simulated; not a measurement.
{"formula": "Bi4Se3", "space_group": "R-3m", "property": "plasma frequency and Fermi velocity", "method": {"name": "r²SCAN+rVV10", "program": "The DFT code and BoltzTraP2 26.3.1", "known_error": "In our tests on 28 metals, its plasma frequencies missed the measured ones by 13% in the median and were mostly too high, most of all in the magnets Fe and FeSn, at 1.7 and 2.6 times the measured."}, "caution": "Some of these results are doubtful; see the notes after them.", "structure": {"cell": {"a": 4.269, "c": 40.78}, "sites": [["Bi", "6c", 0, 0, 0.1456], ["Bi", "6c", 0, 0, 0.2879], ["Se", "3a", 0, 0, 0], ["Se", "6c", 0, 0, 0.4156]], "relaxed_in": "r²SCAN+rVV10", "starting_structure": "a measured one from the Crystallography Open Database"}, "values": {"plasma_frequency_eV": null, "rms_fermi_velocity_1e5_m_per_s": null, "resistivity_times_mean_free_path_1e-16_ohm_m2": null}, "ground_state": {"method": "r²SCAN+rVV10", "program": "dft", "energy_above_hull_meV_per_atom": 5, "magnetic_order": "none"}, "notes_on_the_results": {"notes": ["BoltzTraP2 interpolated the bands from 1909 irreducible k-points. The sums over the Fermi surface are at 300 K, without spin–orbit coupling. The plasma frequency is Drude's, unscreened. All electrons are taken to have one mean free path λ, which isn't calculated. Correlations that make electrons heavier are left out. The figures below failed a check, so they are only a guide, and aren't given as values.", "The plasma frequency is 0.73 eV in the ab plane and 0.48 along c, with a root mean square of 0.66. The root-mean-square velocity is 3.62 × 10⁵ m/s.", "The resistivity times λ is 383 × 10⁻¹⁶ Ω m² in the ab plane and 873 along c, with a harmonic mean of 471.", "These figures aren't settled: between the two densest k-meshes that were used, the lowest, the middle and the highest plasma frequency differ by 0.04, 0.06 and 0.06 eV, and their root mean square by 8%.", "These figures fail our check of the slopes at some points, where the interpolated ones are about 18% too shallow.", "The remaining notes are on the crystal's structure and ground state.", "The ground state's bands, in r²SCAN+rVV10, touch or overlap only slightly, and that functional can close a real gap."]}, "run_times": {"this_property": ["r²SCAN+rVV10 single point with band energies (7 atoms, 256 k-points, bands at 49 k-points): 21 s on 4 vCPUs (AMD EPYC).", "r²SCAN+rVV10 single point with band energies, 8 runs (7 atoms, 256 k-points): from 10 s (bands at 299 k-points) to 53 s (bands at 1,909 k-points) on 16 vCPUs, summing to 3.1 min.", "BoltzTraP2, band interpolation and Boltzmann transport, 5 runs (7 atoms): from 3 s (4 bands, 49 irreducible k-points) to 22 s (5 bands, 1,909 irreducible k-points) on 4 vCPUs (AMD EPYC), summing to 37 s.", "Together these used 53 vCPU-minutes."]}}